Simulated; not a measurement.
{"formula": "Na4ScNp3S8", "space_group": "R-3m", "property": "magnetic ordering temperature, exchange couplings and magnons", "method": {"name": "r²SCAN fit to collinear orders' energies, with a classical Monte Carlo", "program": "The DFT code and UppASD 6.0.2", "known_error": "Our tests had too few crystals with such spins to give its error."}, "notes": ["These values belong to the calculated collinear order, which may well not be the real one, and another order would have others.", "The couplings are from the energies of collinear orders, with the relaxed crystal held. 14 runs were made, in cells of up to 32 atoms. The k-meshes have 30 to 64 points.", "The Curie–Weiss temperature is much rougher than an ordering temperature, and can have the wrong sign where couplings compete.", "With the same couplings, quantum spins S would have mean-field and Curie–Weiss temperatures (S + 1)/S times as large as these classical ones.", "The remaining notes are on the crystal's structure and ground state.", "A partly filled 5f shell has several states in r²SCAN, and a calculation can end in one that is up to 0.1 eV per atom above the lowest, with another gap and another ranking of the magnetic orders.", "The ground state's moments on neptunium are the spins alone, without the orbital moments that spin–orbit coupling brings. The real moments on neptunium, and their order, may be quite different, or they may vanish.", "r²SCAN puts the filled 5f levels of neptunium too high and the empty ones too low, so the real gap may be much wider than r²SCAN's.", "The ground state's two gaps alone don't show whether spin–orbit coupling has inverted the bands.", "With spin–orbit coupling a gap in r²SCAN is usually too narrow, unless the bands are inverted, so it needn't be nearer the real one than the gap without.", "r²SCAN can choose the wrong magnetic order, or give one to a crystal that really has none."], "caution": "Some of these results are doubtful; see the notes after them.", "values": {"curie_temperature_K": null}, "structure": {"cell": {"a": 8.046, "c": 19.771}, "sites": [["Na", "3a", 0, 0, 0], ["Na", "9e", 0.5, 0, 0], ["Sc", "3b", 0, 0, 0.5], ["Np", "9d", 0.5, 0, 0.5], ["S", "6c", 0, 0, 0.2448], ["S", "18h", 0.1582, 0.8418, 0.5753]], "relaxed_in": "r²SCAN", "starting_structure": "a calculated one from the Alexandria database"}, "ground_state": {"method": "r²SCAN", "program": "dft", "energy_above_hull_meV_per_atom": 14, "magnetic_order": "ferromagnetic", "kind_of_order_is_decided_in_this_method": false}, "notes_on_the_results": {"notes": ["Because of the f moments of Np, none of the figures below is given as a value.", "They are fitted to E = −Σ J e·e over pairs of unit vectors, so a positive J favours parallel spins. There are 7 couplings, out to 8.1 Å, which take in those of longer bonds. Of the couplings, 4 are too small to tell from none, and taken as none. The fit misses the energies by 0.76 meV per spin, where those energies span 21 meV per spin. So large a misfit could hide weak couplings that matter, so the results are rough. The spins are Np 4.0 μB, by the orders' net moments. Spin–orbit coupling is left out, and the functional describes the f moments of Np badly, so what follows may be far from the truth.", "The chief couplings in meV, each with the first atom's number of such neighbours: Np–Np +4.92 (4 at 4.02 Å), +2.96 (4 at 6.97 Å), −1.76 (4 at 8.05 Å).", "All of one atom's couplings add up to: Np +24.5 meV.", "In the model this order is stable against every small turn, so no spiral, canting or other order lies lower.", "In a classical Monte Carlo (UppASD) it orders at 40 K, against 95 K in mean field. In one direction its order has next to no stiffness, since its layers or chains are hardly coupled or since couplings cancel, and a lone layer or chain of such spins never quite orders. So the Monte Carlo's figure is only an estimate: the temperature at which the order spreads across the finite sample that was simulated, or across one of its layers. Whether and where the real crystal orders would depend on its anisotropy and on quantum fluctuations, which are left out. The Curie–Weiss temperature is +95 K for these classical spins.", "Magnons, by UppASD's linear spin-wave theory without anisotropy: their band is 24 meV wide, and some spins twist almost freely, at least in one direction, so no stiffness is given for the long waves.", "The remaining notes are on the crystal's structure and ground state.", "The magnetic order is undecided, since the lowest states are too close to rank with confidence.", "The gap depends on the order: in r²SCAN and on the same k-points, another state, with opposed spins and no net moment, has a gap that is 0.12 eV wider."]}, "run_times": {"this_property": ["r²SCAN single point, 13 runs (spin-polarised): from 1.7 min (16 atoms, 4×4×4 k-mesh) to 31 min (32 atoms, 36 k-points) on 16 vCPUs (Intel Xeon), summing to 2.5 h.", "r²SCAN single point (16 atoms, 4×4×4 k-mesh, spin-polarised): 3.2 min on 4 vCPUs (Intel Xeon).", "UppASD, classical Heisenberg Monte Carlo temperature scan with the model's ground state and spin waves (3 spins and 18 couplings per cell, supercells of some thousands of spins): 50 s on 16 vCPUs (AMD EPYC).", "Together these used 41 vCPU-hours."]}}